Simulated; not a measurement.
{"material": "amorphous W₄₁N₃₃Al₁₃Ir₁₃", "nominal_atomic_percent": {"Al": 13.0, "Ir": 13.0, "N": 33.0, "W": 41.0}, "how_its_cells_were_made": "The learned potential PET-MAD-S 1.6 cooled 6 melts of about 100 atoms (starting temperature 4000 to 4400 K) at 87 to 97 K/ps, with its pressure corrected to DFT's, to 45% of their starting temperature, and then to 300 K in a few ps. VASP, in r²SCAN at one k-point, without spin, then relaxed each glass's atoms and volume at 0 K. Springs keep nitrogen atoms from pairing while a cell is hot, so a real melt might lose that nitrogen as gas. So fast a quench leaves more disorder than a real glass has, and the composition may really crystallise or unmix.", "cell": "Number 3 of 5. One cell's values scatter about the glass's.", "atoms_in_the_cell": {"Al": 13, "Ir": 13, "N": 32, "W": 40}, "structure": {"method": "A learned potential's quench, relaxed in r²SCAN by VASP.", "cubic_cell_side_angstrom": 11.035, "positions_angstrom": {"Al": [[3.99, 1.23, 9.83], [10.31, 5.69, 2.7], [0.44, 7.05, 7.86], [0.64, 2.63, 6.36], [0.8, 1.79, 9.62], [5.61, 3.17, 0.49], [0.03, 1.22, 1.15], [3.03, 7.32, 6.0], [10.9, 7.68, 10.86], [9.7, 8.52, 2.39], [2.73, 2.13, 1.46], [7.94, 1.68, 1.41], [9.44, 3.18, 7.67]], "Ir": [[9.71, 3.5, 5.1], [0.93, 6.14, 4.81], [5.4, 8.05, 6.12], [8.15, 6.44, 0.68], [2.28, 5.51, 7.47], [0.78, 3.58, 0.51], [7.42, 8.94, 1.62], [9.66, 3.34, 2.16], [9.38, 10.95, 2.5], [5.62, 3.42, 4.86], [5.32, 8.37, 0.04], [7.72, 2.13, 3.84], [9.85, 9.29, 4.71]], "N": [[9.44, 4.32, 9.21], [9.0, 10.91, 7.29], [0.34, 0.83, 5.85], [7.86, 2.16, 7.98], [1.36, 2.17, 3.73], [10.66, 0.57, 10.4], [0.56, 9.0, 8.08], [10.25, 7.07, 1.44], [0.23, 2.79, 8.16], [2.35, 9.1, 5.98], [2.81, 8.59, 2.49], [5.11, 10.65, 2.27], [5.68, 9.62, 4.77], [2.42, 2.93, 6.04], [7.14, 5.13, 7.72], [5.44, 0.17, 9.52], [6.26, 10.96, 7.1], [9.61, 7.18, 7.39], [4.68, 4.78, 0.52], [3.51, 9.19, 8.73], [7.71, 0.87, 10.77], [1.43, 8.83, 10.85], [2.28, 0.66, 9.44], [3.88, 0.86, 6.11], [3.03, 6.43, 10.29], [9.62, 8.83, 10.04], [4.46, 1.59, 0.58], [8.68, 6.04, 3.89], [4.48, 2.82, 9.03], [6.98, 3.68, 10.35], [0.21, 6.4, 9.61], [1.67, 0.48, 1.78]], "W": [[6.0, 10.89, 0.38], [5.02, 8.54, 2.85], [6.46, 5.86, 9.67], [9.71, 6.91, 5.45], [9.28, 0.74, 5.39], [1.42, 3.99, 3.17], [6.92, 10.65, 3.51], [4.15, 2.69, 7.0], [5.32, 1.68, 2.63], [4.29, 4.2, 2.67], [3.13, 10.67, 2.72], [5.61, 9.52, 8.37], [3.07, 4.61, 5.21], [3.81, 4.71, 9.32], [7.39, 4.65, 3.09], [5.23, 6.09, 4.33], [7.5, 9.71, 6.01], [7.53, 0.21, 8.85], [9.24, 10.56, 10.92], [4.34, 7.17, 8.8], [1.5, 8.85, 4.12], [0.34, 4.58, 9.35], [3.29, 1.89, 4.38], [1.92, 9.82, 9.28], [6.34, 3.4, 8.34], [2.97, 7.89, 0.56], [7.52, 7.2, 7.53], [9.45, 9.15, 8.0], [3.84, 10.23, 5.26], [7.39, 7.65, 4.09], [0.63, 10.04, 6.32], [2.88, 6.57, 3.05], [0.61, 0.34, 3.74], [6.84, 1.56, 6.31], [7.76, 5.03, 5.63], [8.74, 4.2, 10.97], [5.8, 6.3, 1.55], [2.7, 5.17, 0.82], [7.58, 8.44, 9.87], [5.14, 5.42, 6.91]]}}, "density": {"method": "The volume that VASP's r²SCAN gave after the learned potential's quench.", "known_error": "Against 31 measured amorphous metals it was 3% high on average, and its root-mean-square error in a change was 9%.", "g_per_cm3": 13.2}, "resistivity": {"method": "Calculated by the Kubo–Greenwood formula, in r²SCAN without spin, by our plane-wave PAW DFT code, at 500 eV on a shifted 3×3×3 mesh. The formula's delta function is broadened to a half-width of 0.1 eV at 1/e of its height. The conductivity is averaged over the axes. The structure is VASP's relaxed one, with no thermal motion, so the temperature enters only by the Fermi function. Spin–orbit coupling, localisation beyond the cell, and a real sample's impurities, voids and surfaces are left out.", "known_error": "It narrowly missed our bar on 93 measured amorphous metals with under 40% of Mn, Fe and Co. It was about 10% low on average, and the root-mean-square error of the logarithm was 26% (32% among films), against 53% for one constant. By a split made afterwards, the 71 that are based on transition metals give 21% against 28%, with 83% of clearly different pairs in the right order, where our bar is 85%. All ten that measure over 300 µΩ cm came out at 0.4 to 0.7 of that. Only one of the 93 held nitrogen, and none was a boride or phosphide of an early transition metal.", "cautions": ["Some of these results are doubtful; see the notes after them."], "at_300_k_microohm_cm": 364.0, "at_other_broadenings_microohm_cm": {"0.05 eV": 427.0, "0.2 eV": 330.0, "0.4 eV": 297.0}, "notes_on_the_results": {"cautions": ["In this cell, the program found no broadening at which the conductivity is level at 300 K.", "The ten checked alloys that were calculated at over 200 µΩ cm came out at 0.5 to 1.4 of their measured values, and mostly too low."]}}, "density_of_states": {"method": "Our sums over the same levels, in r²SCAN without spin, by our plane-wave PAW DFT code, each broadened by exp(−x²/s²) with s = 0.15 eV, and counting both spins.", "known_error": "It wasn't checked against measurements. A measured Sommerfeld coefficient is larger than the bare one, by the electrons' coupling to vibrations and spins.", "at_the_fermi_level_per_ev_and_atom": 0.37}, "run_times": ["r²SCAN ground state and Kubo–Greenwood sums in our DFT code (98 atoms): 150 s on 16 vCPUs (AMD EPYC)."]}